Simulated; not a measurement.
{"formula": "Cu2FeSnS4", "space_group": "P-42m", "property": "lattice thermal conductivity", "of": {"temperature_K": 600}, "method": {"name": "the phonons' Boltzmann equation with three-phonon, four-phonon and isotope scattering but none by electrons or spins, and wave-like tunnelling between branches, on forces from r²SCAN", "program": "The DFT code, phono3py 4.13 and FourPhonon 1.3, with our own scripts for the force constants", "known_error": "In our tests near 300 K, some in PBEsol, crystals that were too anharmonic for this method or had imaginary modes came out at 0.3 to 4 times the measured value."}, "notes": ["The crystal is taken as perfectly ordered, and any mixing of its elements on one kind of site, as in a solid solution, would usually lower the conductivity, and greatly if their masses differ widely.", "The forces are those of the antiferromagnetic state that was calculated, at 0 K. Heat that the spins carry is left out, and so is their scattering of phonons. That scattering would lower the lattice's part, above all where the spins are disordered. In r²SCAN the crystal has no gap, or one of under 0.1 eV. Heat that electrons carry, which is most of a good metal's, is left out, and so is their scattering of phonons. In our test, InAs, InSb and black phosphorus, whose calculated gaps are under 0.1 eV, came within 13% of their measured conductivities. Cu, TiC and θ-TaN came within 15% of the lattice's part in published calculations that have that scattering, but W was 4 times as high. Al was about 2 to 3.5 times as high as published even without it. TiN, HfN, TaC and NbC, which were checked for their high values, were 4 to 9 times as high as published lattice parts.", "The supercells' electrons are smeared by 0.2 eV, which weakens any anomaly that comes from the Fermi surface.", "Wavevectors q are in the reciprocal axes of the conventional cell.", "The values leave out spin–orbit coupling.", "The remaining notes are on the crystal's structure and ground state.", "r²SCAN can give a metal moments that are too large, or that the real one lacks, and can choose the wrong order."], "caution": "Some of these results are doubtful; see the notes after them.", "values": {"conductivity_W_per_m_K": null}, "structure": {"cell": {"a": 5.442, "c": 5.313}, "sites": [["Cu", "2e", 0.5, 0, 0], ["Fe", "1b", 0.5, 0.5, 0.5], ["Sn", "1c", 0, 0, 0.5], ["S", "4n", 0.2613, 0.2613, 0.2358]], "relaxed_in": "r²SCAN", "starting_structure": "a calculated one from the Materials Project"}, "ground_state": {"method": "r²SCAN", "program": "dft", "energy_above_hull_meV_per_atom": 19, "magnetic_order": "antiferromagnetic"}, "notes_on_the_results": {"notes": ["The conductivity isn't settled, since in displacements as large as thermal motion's at 600 K the cubic forces are 30.7% of the harmonic ones, and we trust force constants of the lattice at rest only up to 30%. Its phonons' widths are on average 5.3% of their frequencies. The fitted force constants give no imaginary phonon.", "The solution itself came to 3.92 W/(m K), as a mean over directions. That and the figures below may be far off, and count as no values. In our tests, crystals that were too anharmonic mostly came out at 0.4 to 0.9 times their measured conductivities, but CuI at 4 times. The force constants were fitted to the forces in 68 randomly displaced supercells, without the long-range forces of Born charges, which need a gap.", "By direction, the solution came to 3.96 W/(m K) in the plane of a and b, and 3.85 along c.", "The heat capacity is 2.06 MJ/(m³ K). In displacements as large as classical thermal motion's, the cubic forces are 31% of the harmonic ones. The strongest bonds set that figure, which says little of a loosely held atom. Over all the modes, most of which carry little heat, the phonons' widths are on average 5.3% of their frequencies, and would be 3.5% without four-phonon scattering. Four-phonon collisions make 29% of the scattering of those that carry the heat.", "Half of the heat is carried by phonons below 40 cm⁻¹, and nine tenths below 75, in a spectrum that reaches 355 and whose widest gap runs from 173 to 248. Half is carried by free paths of over 65 nm, in modes that hold 0.49% of the heat capacity. Half is carried by phonons that are faster than 2.3 km/s, and half by those that live longer than 23 ps. These medians follow whichever modes still carry the heat, so more scattering can raise them.", "By frequency, 16% of the heat is carried below 20 cm⁻¹, and from there, in steps of 10 cm⁻¹, the shares are 20, 11, 21, 13, 8, 3, 3 and 1%, with 4% above 100. By branch, counted from the lowest at each wavevector, the first 6 carry 37, 30, 22, 2, 1 and 2%, and the other 18 together 6%.", "These are the 8 modes with the largest shares of the heat on this mesh of 1,331 wavevectors, each with its number of equivalent wavevectors, its frequency, speed and lifetime, and their joint share: branch 3 at q = (1/11, 0, 0), ×4, 26 cm⁻¹, 4.7 km/s, 66 ps, 5.6%; branch 3 at q = (1/11, 0, 1/11), ×8, 40 cm⁻¹, 4.8 km/s, 30 ps, 4.6%; branch 1 at q = (1/11, 0, 0), ×4, 16 cm⁻¹, 2.9 km/s, 120 ps, 3.7%; branch 1 at q = (1/11, 0, 1/11), ×8, 16 cm⁻¹, 2.0 km/s, 140 ps, 3.6%; branch 2 at q = (1/11, 0, 0), ×4, 17 cm⁻¹, 3.0 km/s, 98 ps, 3.4%; branch 2 at q = (1/11, 0, 1/11), ×8, 24 cm⁻¹, 2.9 km/s, 45 ps, 2.6%; branch 3 at q = (0, 0, 1/11), ×2, 26 cm⁻¹, 4.5 km/s, 60 ps, 2.5%; branch 3 at q = (1/11, 1/11, 1/11), ×8, 51 cm⁻¹, 4.9 km/s, 16 ps, 2.4%. The modes nearest Γ also stand for the longer waves that the mesh misses, so their shares, and those of the lowest frequencies, depend on the mesh. The four-phonon rates are sampled at random, so the lifetime and share of a mode that is scattered mostly that way can be far off.", "It would be 42% higher without four-phonon scattering, the same with one isotope of each element, and the same by relaxation times, which treat every collision as resisting the flow. Tunnelling between modes gives 5% of it, or 0.19 W/(m K), which is left out of the shares of the heat above. Our own correction for the longest sound waves, which phono3py's mesh samples poorly, gives 15% of the conductivity. In grains of 100 nm, whose walls scatter every phonon, it is 2.29 W/(m K), or 58% as much. Of the heat in those grains, tunnelling aside, half is carried below 50 cm⁻¹ and nine tenths below 88, and the lowest three branches carry 82%. With the bulk crystal's tunnelling, the conductivity within such a grain is 2.33 W/(m K) along a, 2.33 along b and 2.22 along c. Tunnelling isn't calculated again for the mean values without four-phonon scattering, with one isotope of each element and in grains, but is held at 0.19 W/(m K).", "By the fitted force constants, the lowest optical mode at Γ is 72 cm⁻¹, moving the atoms mostly along c, with 87% of its kinetic energy on Cu and 13% on S; and the lowest mode of the waves that double the cell, at M, is 57 cm⁻¹, moving the atoms mostly perpendicular to c, with 76% of its kinetic energy on Cu and 24% on S.", "At 600 K its phonons are strongly damped. Heat then also shifts their frequencies, which is left out, and can change the value by a third or more.", "A separate calculation of its harmonic spectrum, by frozen waves, found no imaginary mode at its own wavevectors.", "The remaining notes are on the crystal's structure and ground state.", "The ground state's bands, in r²SCAN, touch or overlap only slightly, and that functional can close a real gap."]}, "run_times": {"this_property": ["Drawing of randomly displaced supercells: 3 s on 4 vCPUs (Intel Xeon).", "r²SCAN single point, 72 runs (spin-polarised): from 64 s (64 atoms, 12 k-points) to 4.7 min (80 atoms, 36 k-points) on 16 vCPUs (AMD EPYC), summing to 2.8 h.", "phono3py and FourPhonon, phonon Boltzmann transport with three-phonon scattering and randomly sampled four-phonon processes, after a fit of force constants to given forces (8 atoms, 1,331 three-phonon q-points): 2.5 min on 16 vCPUs (AMD EPYC).", "Together these used 46 vCPU-hours."]}}